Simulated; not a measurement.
{"formula": "LaNb2N3", "space_group": "Immm", "property": "Bader charges", "method": {"name": "r²SCAN, with Bader's analysis of the density", "program": "our DFT code", "known_error": "In our tests on over 100 crystals, our DFT code's and VASP's mean charges of an element differed by 0.01 e in the median, and by about 0.3 e at most, in perchlorates, where our DFT code's match a calculation with all the electrons."}, "notes": ["Sites are numbered by element in the order of the structure's list, and are given only where an element's atoms differ by 0.05 e or more.", "A Bader charge is not an oxidation state: in a salt it's usually smaller, and in an alloy it also counts how the atoms share the space.", "Our own script averages the atoms' charges, and gives any maximum of the density on a bond between two like atoms of a non-metal or metalloid to those atoms.", "Electrons between the atoms, as in an electride, count as an atom's unless the density has a maximum there."], "values": {"mean_charges_e": {"La": 1.68, "Nb": 1.76, "N": -1.73}, "charges_of_unlike_sites_e": {"N1": -1.64, "N2": -1.78}, "mean_basin_volumes_Å3": {"La": 17.8, "Nb": 12.6, "N": 12.0}}, "structure": {"cell": {"a": 3.337, "b": 4.274, "c": 11.083}, "sites": [["La", "2a", 0, 0, 0], ["Nb", "4i", 0, 0, 0.312], ["N", "2c", 0.5, 0.5, 0], ["N", "4j", 0.5, 0, 0.1833]], "relaxed_in": "r²SCAN", "starting_structure": "a calculated one from the Alexandria database"}, "ground_state": {"method": "r²SCAN", "program": "our DFT code", "energy_above_hull_meV_per_atom": 23, "magnetic_order": "none"}, "run_times": {"this_property": ["Our DFT code, r²SCAN single point with Bader charges (6 atoms, 1,125 k-points): 15 s on 4 vCPUs (AMD EPYC)."]}}